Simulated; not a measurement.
{"formula": "Li4PtIrO6", "space_group": "C2", "property": "Bader charges", "method": {"name": "r²SCAN, with Bader's analysis of the density", "program": "our DFT code", "known_error": "In our tests on over 100 crystals, our DFT code's and VASP's mean charges of an element differed by 0.01 e in the median, and by about 0.3 e at most, in perchlorates, where our DFT code's match a calculation with all the electrons."}, "notes": ["Sites are numbered by element in the order of the structure's list, and are given only where an element's atoms differ by 0.05 e or more.", "A Bader charge is not an oxidation state: in a salt it's usually smaller, and in an alloy it also counts how the atoms share the space.", "Our own script averages the atoms' charges, and gives any maximum of the density on a bond between two like atoms of a non-metal or metalloid to those atoms.", "The values leave out spin–orbit coupling.", "The remaining notes are on the crystal's structure and ground state.", "The ground state's two gaps alone don't show whether spin–orbit coupling has inverted the bands.", "With spin–orbit coupling a gap in r²SCAN is usually too narrow, unless the bands are inverted, so it needn't be nearer the real one than the gap without.", "The magnetic orders were compared without spin–orbit coupling, which is strong on Ir, and can change which is lowest.", "r²SCAN can choose the wrong magnetic order, or give one to a crystal that really has none."], "caution": "The crystal's structure or ground state is in some doubt; see the notes after the results.", "values": {"mean_charges_e": {"Li": 0.91, "Pt": 1.52, "Ir": 1.69, "O": -1.14}, "charges_of_unlike_sites_e": {"O1": -1.18, "O2": -1.15, "O3": -1.09}, "mean_basin_volumes_Å3": {"Li": 3.0, "Pt": 12.2, "Ir": 12.1, "O": 12.4}}, "structure": {"cell": {"a": 5.255, "b": 8.854, "c": 5.09, "beta": 110.52}, "sites": [["Li", "2a", 0, 0, 0], ["Li", "2a", 0, 0.3187, 0], ["Li", "2a", 0, 0.6686, 0], ["Li", "2b", 0, 0.1674, 0.5], ["Pt", "2b", 0, 0.497, 0.5], ["Ir", "2b", 0, 0.8308, 0.5], ["O", "4c", 0.2389, 0.6646, 0.7394], ["O", "4c", 0.2503, 0.8365, 0.2653], ["O", "4c", 0.2482, 0.4864, 0.2724]], "relaxed_in": "r²SCAN", "starting_structure": "a calculated one from the Open Quantum Materials Database"}, "ground_state": {"method": "r²SCAN", "program": "our DFT code", "energy_above_hull_meV_per_atom": 28, "magnetic_order": "antiferromagnetic"}, "notes_on_the_results": {"notes": ["The remaining notes are on the crystal's structure and ground state.", "Without a U, the gap in r²SCAN of a compound with moments on an open d shell can be several times too narrow."]}, "run_times": {"this_property": ["Our DFT code, r²SCAN single point with Bader charges (24 atoms, 196 k-points, spin-polarised): 45 s on 16 vCPUs (Intel Xeon)."]}}